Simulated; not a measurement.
{"formula": "CaTe2O5", "space_group": "Pbcn", "property": "relaxed structure and formation energy", "method": {"name": "r²SCAN", "program": "our DFT code", "known_error": "On oxides and halides in our tests, it missed measured formation enthalpies by 0.07 eV per atom and volumes by 1% on average. Its competing phases and elements may have used any of our builds. Put on one zero, their energies agreed within 0.13 meV per atom in nine of ten, but about one magnetic run in fifty ended in another state."}, "notes": ["A learned potential took the relaxation's first steps, and DFT finished it. No distortion of lower symmetry was looked for, except any that an order of spins or orbitals brings, so the crystal may be unstable against one.", "The values with spin–orbit coupling rest on a further run, with no atom moved. All the others leave it out. In our tests on six compounds, our DFT code and VASP differed by 0.01 eV per atom on average in the coupling's effect on the formation energy.", "The hull is built from a list of measured and predicted phases of these elements, in the same method. Most of those were relaxed by a learned potential and then loosely by DFT, which in a few left the potential's cell as it was.", "A label such as O1 counts that element's sites, in the structure's order.", "The formation energy is relative to fcc Ca, trigonal Te and O₂ molecules.", "The gap in r²SCAN is typically 20 to 30% too narrow, by our tests."], "caution": "Some of these results are doubtful; see the notes after them.", "values": {"formation_energy_eV_per_atom": -1.729, "energy_above_hull_meV_per_atom": 28, "cohesive_energy_eV_per_atom": 4.33, "band_gap_eV": 3.19, "gap_is_direct": true, "least_direct_gap_eV": 3.19, "density_g_per_cm3": 4.46, "volume_Å3_per_atom": 17.47, "magnetic_order": "none", "formation_energy_with_spin_orbit_eV_per_atom": -1.716, "band_gap_with_spin_orbit_eV": 3.16, "least_direct_gap_with_spin_orbit_eV": 3.16, "dimensions_of_bonding": 3, "is_polar": false, "nearest_neighbours_Å": {"Te–O": 1.85, "Ca–O": 2.31}, "neighbours": {"Ca": "6 O (2 at 2.31, 2 at 2.32 and 2 at 2.36 Å) [CaO₆ octahedron, angles 77 to 104°]", "Te": "3 O (2 at 1.85 and 1 at 1.98 Å) [TeO₃ trigonal pyramid]", "O1": "2 Te at 1.98 Å (121° apart)", "O2": "1 Te at 1.85 Å and 2 Ca at 2.31 and 2.32 Å", "O3": "1 Te at 1.85 Å and 1 Ca at 2.36 Å"}, "shortest_distances_of_other_pairs_Å": {"Ca–Ca": 3.52}, "lowest_mixture_of_other_formulas": [{"formula": "Ca2Te3O8", "space_group": "Cmcm", "share_of_atoms": 0.812, "formation_energy_eV_per_atom": -1.901, "structure_is_by_analogy": true}, {"formula": "TeO2", "space_group": "P4_32_12", "share_of_atoms": 0.188, "formation_energy_eV_per_atom": -1.056, "structure_is_from": "the Materials Project"}], "energy_above_that_mixture_meV_per_atom": 13}, "measured": ["Measured on CaTe2O5 (P21/c): volume 16.87 Å³/atom (293 K, diffraction)."], "structure": {"cell": {"a": 7.443, "b": 11.475, "c": 6.545}, "sites": [["Ca", "4c", 0, 0.057, 0.25], ["Te", "8d", 0.1276, 0.3415, 0.0295], ["O", "4c", 0, 0.4262, 0.25], ["O", "8d", 0.1654, 0.0699, 0.5503], ["O", "8d", 0.1962, 0.2145, 0.1856]], "relaxed_in": "r²SCAN", "before_relaxation": {"source": "a calculated one from the Alexandria database", "space_group": "Pbcn", "cell": {"a": 7.528, "b": 11.663, "c": 6.63}, "sites": [["Ca", "4c", 0, 0.0583, 0.25], ["Te", "8d", 0.1317, 0.3409, 0.0331], ["O", "4c", 0, 0.4264, 0.25], ["O", "8d", 0.1618, 0.07, 0.5523], ["O", "8d", 0.1995, 0.2144, 0.1905]]}}, "notes_on_the_results": {"notes": ["Through its 6 O, Ca shares edges with 2 Ca, and corners with 6 Te. Through its 3 O, Te shares corners with 3 Ca and 1 Te (Te–O–Te 121°).", "The crystal lies 28 meV per atom above another structure of this formula, a measured one (COD 2016767) in space group P2_1/c. That structure has a formation energy of −1.757 eV per atom and 17.1 Å³ per atom, and is listed with 32 atoms in its primitive cell. On its own mesh of k-points, that structure's gap is 3.9 eV in r²SCAN.", "No moments survive from a start with parallel spins.", "The band gap is direct, at Γ."]}, "run_times": {"relaxation_and_ground_state": ["The learned potential PET-MAD, first guess at the structure, which DFT may not use (32 atoms): 14 s on 4 vCPUs (AMD EPYC).", "Our DFT code, r²SCAN single point, 2 runs (32 atoms, 18 k-points): 18 s and 34 s (spin-polarised) on 4 vCPUs (AMD EPYC).", "Our DFT code, r²SCAN single point (32 atoms, 90 k-points): 17 s on 16 vCPUs (AMD EPYC).", "Our DFT code, r²SCAN relaxation (32 atoms, 18 k-points, 7 steps): 13 s on 16 vCPUs (AMD EPYC).", "Our DFT code, r²SCAN single point with band energies (32 atoms, 18 k-points, bands at 58 k-points): 21 s on 16 vCPUs (AMD EPYC).", "Our DFT code, r²SCAN single point with band energies (32 atoms, 18 k-points, bands at 4 k-points): 13 s on 4 vCPUs (Intel Xeon).", "Our DFT code, r²SCAN+SOC single point with band energies (32 atoms, 18 k-points, bands at 12 k-points): 28 s on 16 vCPUs (AMD EPYC).", "Together these used 26 vCPU-minutes."]}}